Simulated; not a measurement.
{"formula": "Mg3Au7", "space_group": "C2/m", "property": "plasma frequency and Fermi velocity", "method": {"name": "r²SCAN", "program": "The DFT code and BoltzTraP2 26.3.1", "known_error": "In our tests on 28 metals, its plasma frequencies missed the measured ones by 13% in the median and were mostly too high, most of all in the magnets Fe and FeSn, at 1.7 and 2.6 times the measured."}, "notes": ["BoltzTraP2 interpolated the bands from 2714 irreducible k-points. The sums over the Fermi surface are at 300 K, without spin–orbit coupling. The plasma frequency is Drude's, unscreened. All electrons are taken to have one mean free path λ, which isn't calculated. Correlations that make electrons heavier are left out."], "structure": {"cell": {"a": 14.84, "b": 4.189, "c": 5.753, "beta": 104.09}, "sites": [["Mg", "2a", 0, 0, 0], ["Mg", "4i", 0.1964, 0, 0.6237], ["Au", "2c", 0, 0, 0.5], ["Au", "4i", 0.2001, 0, 0.1263], ["Au", "4i", 0.3963, 0, 0.6866], ["Au", "4i", 0.4, 0, 0.1906]], "relaxed_in": "r²SCAN", "starting_structure": "a calculated one from the Alexandria database"}, "values": {"plasma_frequency_eV": 6.85, "rms_fermi_velocity_1e5_m_per_s": 11.0, "resistivity_times_mean_free_path_1e-16_ohm_m2": 12.0, "lowest_plasma_frequency_eV": 6.28, "highest_plasma_frequency_eV": 7.18, "resistivity_times_mean_free_path_along_best_axis_1e-16_ohm_m2": 11.2, "resistivity_times_mean_free_path_along_worst_axis_1e-16_ohm_m2": 14.1}, "ground_state": {"method": "r²SCAN", "program": "dft", "energy_above_hull_meV_per_atom": 13, "magnetic_order": "none"}, "notes_on_the_results": {"notes": ["The plasma frequency is 7.18 eV along b, 7.06 at 28° from c and 6.28 at 20° from [101], with a root mean square of 6.85. On their own k-mesh, these sums have 0.26 states per eV and atom at the Fermi level.", "The resistivity times λ is 14.1 × 10⁻¹⁶ Ω m² at 19° from [101] and 11.2 across that direction, with a harmonic mean of 12.0."]}, "run_times": {"this_property": ["r²SCAN single point with band energies, 9 runs (10 atoms, 280 k-points): from 11 s (bands at 128 k-points) to 28 s (bands at 947 k-points) on 16 vCPUs (AMD EPYC), summing to 3.0 min.", "BoltzTraP2, band interpolation and Boltzmann transport, 4 runs (10 atoms, 6 bands): from 11 s (128 irreducible k-points) to 51 s (2,714 irreducible k-points) on 4 vCPUs (AMD EPYC), summing to 93 s.", "Together these used 55 vCPU-minutes."]}}